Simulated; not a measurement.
{"formula": "Zr3Rh", "space_group": "I-42m", "property": "electric field gradients and quadrupole couplings", "method": {"name": "r²SCAN", "program": "dft", "known_error": "In our tests on 74 crystals, none a known magnet or with a U, 83 quadrupole couplings lay typically 10% from the measured ones, but small ones can be far off, and in four salts with nearly degenerate d orbitals Fe's Mössbauer splittings were mostly 1.6 to 3 times too large."}, "notes": ["The gradients are for atoms at rest. Vzz is the tensor's principal value of largest size. A coupling is the size of eQVzz/h, for the isotope's tabulated quadrupole moment Q (Stone, IAEA, INDC(NDS)-0833, 2021). A site's number counts its element's sites in the structure's order.", "The gradients are those of the magnetic state, whose order, uneven filling of the orbitals or slight distortion can give a site a gradient or an asymmetry that the structure's symmetry forbids. Where it makes a site's atoms differ, the largest is given. An NQR line leaves out the hyperfine field of that order, which would split it."], "caution": "Some of these results are doubtful; see the notes after them.", "values": {"sites": {"Zr1": {"Vzz_1e21_V_per_m2": -6.1, "asymmetry": 0.77, "Vzz_axis": "at 74° to its shortest bond (to Rh)", "isotope": "91Zr", "quadrupole_coupling_size_MHz": 26.0, "highest_NQR_line_MHz": 7.13}, "Zr2": {"Vzz_1e21_V_per_m2": 10.9, "asymmetry": 0.1, "Vzz_axis": "towards a neighbouring Zr", "isotope": "91Zr", "quadrupole_coupling_size_MHz": 46.4, "highest_NQR_line_MHz": 13.9}, "Zr3": {"Vzz_1e21_V_per_m2": 2.42, "asymmetry": 0.35, "Vzz_axis": "at 58° to its shortest bond (to Rh)", "isotope": "91Zr", "quadrupole_coupling_size_MHz": 10.3, "highest_NQR_line_MHz": 3.03}, "Rh": {"Vzz_1e21_V_per_m2": 10.1, "asymmetry": 0.75}}}, "structure": {"cell": {"a": 10.721, "c": 5.749}, "sites": [["Zr", "8f", 0.3548, 0, 0], ["Zr", "8i", 0.0959, 0.0959, 0.2366], ["Zr", "8i", 0.2045, 0.2045, 0.7471], ["Rh", "8g", 0.2938, 0, 0.5]], "relaxed_in": "r²SCAN", "starting_structure": "a calculated one from the Materials Project"}, "ground_state": {"method": "r²SCAN", "program": "dft", "energy_above_hull_meV_per_atom": 1, "magnetic_order": "ferromagnetic", "kind_of_order_is_decided_in_this_method": false}, "notes_on_the_results": {"notes": ["At Rh, a coarser mesh of k-points may change the gradient by up to a quarter, or by 0.04 × 10²¹ V/m² where it is small.", "The remaining notes are on the crystal's structure and ground state.", "Learned potentials relaxed some other structures of this formula and put them higher, and DFT didn't calculate them, so one may still be lower.", "The magnetic order is undecided, since the lowest states are too close to rank with confidence. DFT often gives a metal weak moments that the real one lacks, so this one's may not be real."]}, "run_times": {"this_property": ["r²SCAN single point with electric field gradients, 2 runs (16 atoms, spin-polarised): 2.0 min (320 k-points) and 2.9 min (648 k-points) on 16 vCPUs (Intel Xeon)."]}}